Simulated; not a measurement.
{"material": "amorphous Hf₀.₈Si₀.₂O₂ on monolayer WSe₂", "family": "amorphous insulators on monolayer channels", "design": {"channel": "WSe2", "host": "Hf", "guest": "Si", "share": 0.2, "nitrogen": 0}, "what": "one periodic stack of amorphous Hf₀.₈Si₀.₂O₂ and monolayer WSe₂, with two interfaces", "formula": "Hf32W12H8O84Se24Si8", "method": "A stack is periodic, with one perfect trigonal prismatic sheet of 12 formula units between the two faces of a film of the insulator. The film was melted and quenched alone by the learned potential PET-MAD, with every mass set to 25 u, and four hydrogens on each face, which extra anions balance (two H₂O in an oxide). Restraints kept it within 21 Å, the anions apart, and each hydrogen on an anion near its face. That potential, with D3's dispersion, laid the sheet on the film and set the stack's height. Then r²SCAN+rVV10 relaxed its atoms for up to about eight steps at Γ, and r²SCAN at one other k-point lined up the sheet and the film's middle by the potentials at their atoms. The insulator's edges are medians over 6 cells of the glass alone, which PET-MAD quenched and r²SCAN relaxed. They are from PBE0 with 1/ε∞ of exact exchange, in one snapshot of PET-MAD's zero-point and 300 K vibrations. The sheet is cut from the 2H crystal, as r²SCAN+rVV10 relaxes that. Its edges are the free sheet's in HSE06, each moved as spin–orbit coupling moves r²SCAN's. The code is our DFT code, but for the crystal, the spin–orbit shifts and the glass's ε∞, which are VASP's.", "check_against_measurements": {"summary": "This method failed its check, against 20 barriers for holes by photoemission on MoS₂ and WS₂ of one or more layers. A change of insulator was 1.31 eV off (root mean square), where 0.5 was allowed and predicting no change gives 1.28. The values were 1.0 eV off, and the worst, one each of TiO₂ and ZnO, 2.5 eV. Three changes of channel on silica were 0.95 eV off, against 0.57. Six conduction edges by internal photoemission were from 0.4 eV too low to 1.4 eV too high. These figures are from before hydrogen was tethered to the anions in the melt. The channel's gap, which the barrier for electrons subtracts, is unchecked, as are the density, the permittivity and the bonds.", "properties": {}}, "caveats": ["The barriers rest on the dipoles of the film's faces, which the potential and the assumed amount of hydrogen set, and the standard errors leave that out. The potential feels no long-range field, and nothing keeps a film unpolarised. So a stack's barriers are for the film's middle, between faces whose own can differ by 2 eV. An insulator that is grown on a sheet may meet it quite differently, and its screening of the sheet's gap isn't included.", "A stack has a gap if r²SCAN gives it over 0.3 eV at its one k-point. The others are averaged in, and the mean is unsound if they are the majority.", "By our own rule, a cell is partly crystallised if its cations' strongest Bragg peak is over half a perfect crystal's. Glassy ones have 0.15 to 0.4 of it, and some lie between.", "The hybrid's gaps of these glasses can miss those of real films by about 2 eV either way. Silica's is 9.9 eV against a measured 8.9 (Afanas'ev and Stesmans, 2000).", "The quick quench leaves defects in some films, such as molecules of water, or silicon with under four anions."], "this_stack": {"electron_barrier_ev": 1.341, "hole_barrier_ev": 3.493, "r2scan_gap_at_one_k_point_ev": 2.28}, "mean_of_all_stacks": {"electron_barrier_ev": 1.474, "hole_barrier_ev": 3.362, "percent_with_a_gap": 100.0}, "partly_crystallised": false, "strongest_bragg_peak_of_the_cations": 0.258, "closest_pair_across_without_hydrogen": {"atoms": "Se–O", "angstrom": 3.05}, "hydrogens_on_no_anion": 0, "oxygens_with_two_or_more_hydrogens": 2, "silicons_with_under_four_anions": 0, "quench_ps": 14.1, "structure_from_learned_potential": {"lattice_angstrom": [[11.424, 0.0, 0.0], [-5.712, 9.894, 0.0], [0.0, 0.0, 24.822]], "sites_fractional": [["W", 0.1677, 0.6569, 0.0664], ["Se", 0.8332, 0.3231, 0.999], ["Se", 0.8336, 0.3246, 0.1327], ["W", 0.3338, 0.9906, 0.0661], ["Se", 0.0018, 0.6559, 0.9992], ["Se", 0.0004, 0.6578, 0.1329], ["W", 0.1673, 0.1571, 0.0655], ["Se", 0.8327, 0.8241, 0.9985], ["Se", 0.8334, 0.8224, 0.1318], ["W", 0.3337, 0.4909, 0.0662], ["Se", 0.9994, 0.1568, 0.9994], ["Se", 0.0008, 0.1576, 0.1321], ["W", 0.4995, 0.8232, 0.0665], ["Se", 0.1675, 0.4903, 0.9989], ["Se", 0.1669, 0.4903, 0.1334], ["W", 0.5006, 0.3233, 0.0663], ["Se", 0.1677, 0.9908, 0.9986], ["Se", 0.1658, 0.9901, 0.1325], ["W", 0.6655, 0.6565, 0.0655], ["Se", 0.3353, 0.3247, 0.9995], ["Se", 0.3333, 0.3233, 0.133], ["W", 0.833, 0.9904, 0.066], ["Se", 0.499, 0.6572, 0.9989], ["Se", 0.5004, 0.6568, 0.1333], ["W", 0.6664, 0.1572, 0.0665], ["Se", 0.3339, 0.8239, 0.9992], ["Se", 0.3337, 0.8243, 0.1335], ["W", 0.8342, 0.4906, 0.0659], ["Se", 0.5005, 0.1569, 0.999], ["Se", 0.5, 0.1569, 0.1334], ["W", 0.0009, 0.8233, 0.0651], ["Se", 0.667, 0.4899, 0.9993], ["Se", 0.6673, 0.491, 0.1328], ["W", 0.0003, 0.3244, 0.066], ["Se", 0.6663, 0.9903, 0.9992], ["Se", 0.6672, 0.99, 0.1333], ["O", 0.3854, 0.7167, 0.6128], ["O", 0.1127, 0.2192, 0.363], ["O", 0.6197, 0.5264, 0.5586], ["O", 0.4671, 0.4544, 0.6908], ["Hf", 0.0527, 0.4656, 0.7817], ["O", 0.9476, 0.6877, 0.7072], ["O", 0.9828, 0.0238, 0.7369], ["O", 0.6535, 0.8139, 0.2828], ["Hf", 0.6824, 0.3861, 0.5697], ["Hf", 0.5678, 0.8702, 0.6387], ["Hf", 0.4774, 0.0991, 0.6763], ["O", 0.6301, 0.6912, 0.8743], ["Hf", 0.8286, 0.8078, 0.8611], ["Hf", 0.7861, 0.9168, 0.4841], ["O", 0.095, 0.8531, 0.4612], ["O", 0.1845, 0.6317, 0.5325], ["O", 0.3108, 0.739, 0.4249], ["O", 0.2863, 0.3166, 0.5646], ["O", 0.1974, 0.0323, 0.6953], ["O", 0.1625, 0.221, 0.895], ["O", 0.0001, 0.9572, 0.3477], ["O", 0.142, 0.0013, 0.8219], ["O", 0.0387, 0.2962, 0.8047], ["O", 0.9223, 0.4476, 0.7259], ["O", 0.8427, 0.0787, 0.3463], ["Si", 0.0838, 0.9104, 0.5194], ["Si", 0.5851, 0.6404, 0.5349], ["O", 0.7581, 0.7329, 0.3716], ["O", 0.3344, 0.9324, 0.5049], ["O", 0.4584, 0.5368, 0.7988], ["O", 0.1706, 0.0729, 0.5213], ["Hf", 0.5971, 0.7584, 0.3567], ["Si", 0.5572, 0.6907, 0.8172], ["O", 0.4349, 0.6003, 0.5164], ["O", 0.2098, 0.7586, 0.7276], ["O", 0.6136, 0.0521, 0.6653], ["Hf", 0.3253, 0.4079, 0.7468], ["O", 0.4191, 0.3027, 0.3393], ["Hf", 0.8983, 0.4255, 0.3938], ["O", 0.3432, 0.775, 0.3065], ["Hf", 0.6641, 0.5631, 0.4208], ["Hf", 0.2663, 0.6463, 0.677], ["O", 0.5073, 0.5642, 0.3841], ["O", 0.0041, 0.504, 0.3297], ["Hf", 0.3395, 0.1053, 0.7984], ["Hf", 0.1995, 0.63, 0.3564], ["Hf", 0.8677, 0.9233, 0.6011], ["O", 0.389, 0.0135, 0.3441], ["Hf", 0.2785, 0.9062, 0.4233], ["O", 0.5374, 0.0023, 0.2547], ["O", 0.1831, 0.2687, 0.6899], ["O", 0.2631, 0.2398, 0.7877], ["O", 0.9266, 0.7187, 0.2813], ["O", 0.6922, 0.211, 0.5609], ["Hf", 0.2417, 0.5307, 0.4798], ["O", 0.9409, 0.2964, 0.6024], ["O", 0.444, 0.025, 0.7519], ["O", 0.9709, 0.7814, 0.8962], ["Hf", 0.5346, 0.0754, 0.5147], ["O", 0.6599, 0.4599, 0.8652], ["O", 0.8842, 0.9787, 0.2419], ["O", 0.8935, 0.9972, 0.8574], ["Hf", 0.4944, 0.2122, 0.382], ["O", 0.6942, 0.7696, 0.7781], ["O", 0.1242, 0.8501, 0.5734], ["O", 0.6639, 0.7932, 0.5665], ["O", 0.9512, 0.8497, 0.6508], ["O", 0.843, 0.1873, 0.2394], ["O", 0.6606, 0.88, 0.4216], ["Hf", 0.7072, 0.0898, 0.4066], ["O", 0.4557, 0.7868, 0.7083], ["Si", 0.9788, 0.0766, 0.3722], ["O", 0.4776, 0.7735, 0.8214], ["O", 0.9178, 0.7772, 0.7954], ["O", 0.704, 0.2585, 0.3687], ["O", 0.136, 0.7803, 0.3679], ["O", 0.3293, 0.1197, 0.4316], ["O", 0.3289, 0.9368, 0.6395], ["O", 0.095, 0.5009, 0.4253], ["Si", 0.4479, 0.9338, 0.3085], ["O", 0.5253, 0.0657, 0.4329], ["Hf", 0.2963, 0.813, 0.5689], ["O", 0.2891, 0.3731, 0.4521], ["O", 0.1315, 0.6733, 0.6305], ["O", 0.8667, 0.4396, 0.5305], ["Si", 0.8592, 0.5271, 0.6939], ["O", 0.5078, 0.9347, 0.5692], ["Hf", 0.0695, 0.1411, 0.8281], ["O", 0.2901, 0.8994, 0.8312], ["Hf", 0.1206, 0.8354, 0.6618], ["O", 0.9222, 0.8645, 0.5307], ["O", 0.1736, 0.4734, 0.6344], ["O", 0.7024, 0.0498, 0.4898], ["Hf", 0.0232, 0.4961, 0.5833], ["O", 0.4752, 0.2477, 0.7336], ["O", 0.4953, 0.234, 0.5327], ["O", 0.8649, 0.2631, 0.4426], ["Hf", 0.3782, 0.8374, 0.7768], ["O", 0.2792, 0.5148, 0.3404], ["O", 0.4485, 0.1988, 0.8588], ["Hf", 0.8501, 0.8202, 0.7259], ["O", 0.0733, 0.6108, 0.8289], ["Hf", 0.863, 0.2316, 0.5251], ["O", 0.2324, 0.5251, 0.7451], ["O", 0.7393, 0.8697, 0.6667], ["O", 0.5825, 0.9528, 0.3443], ["O", 0.0898, 0.3787, 0.5266], ["O", 0.8452, 0.5712, 0.4023], ["O", 0.8768, 0.0638, 0.5488], ["Hf", 0.0827, 0.7932, 0.8353], ["O", 0.9323, 0.0375, 0.4358], ["Hf", 0.1301, 0.2969, 0.6029], ["O", 0.5693, 0.3016, 0.642], ["Si", 0.1036, 0.1037, 0.6916], ["O", 0.7081, 0.4901, 0.7143], ["O", 0.6857, 0.6929, 0.4803], ["Hf", 0.3035, 0.3708, 0.3703], ["O", 0.8495, 0.4921, 0.6292], ["Hf", 0.7176, 0.0121, 0.2749], ["Hf", 0.9558, 0.7675, 0.357], ["Si", 0.5552, 0.3814, 0.6957], ["O", 0.5644, 0.3683, 0.4372], ["Hf", 0.3314, 0.2419, 0.4993], ["O", 0.0341, 0.0942, 0.6316], ["H", 0.8929, 0.9043, 0.256], ["H", 0.9457, 0.6521, 0.2667], ["H", 0.9724, 0.0568, 0.2371], ["H", 0.8916, 0.2758, 0.2551], ["H", 0.6945, 0.4661, 0.9014], ["H", 0.2586, 0.2606, 0.8987], ["H", 0.6183, 0.5163, 0.8669], ["H", 0.5254, 0.2912, 0.8611]]}, "structure_after_r2scan": {"lattice_angstrom": [[11.424, 0.0, 0.0], [-5.712, 9.894, 0.0], [0.0, 0.0, 24.822]], "sites_fractional": [["W", 0.1799, 0.6612, 0.0727], ["Se", 0.8453, 0.3271, 0.0053], ["Se", 0.8472, 0.3307, 0.1397], ["W", 0.3464, 0.9948, 0.0729], ["Se", 0.0144, 0.6609, 0.0047], ["Se", 0.0132, 0.662, 0.1395], ["W", 0.1794, 0.1609, 0.072], ["Se", 0.8447, 0.8285, 0.0049], ["Se", 0.8461, 0.8256, 0.1386], ["W", 0.3464, 0.4951, 0.0729], ["Se", 0.0117, 0.161, 0.0054], ["Se", 0.0146, 0.163, 0.1394], ["W", 0.5127, 0.8273, 0.0737], ["Se", 0.18, 0.4946, 0.0052], ["Se", 0.1795, 0.4947, 0.1402], ["W", 0.5133, 0.327, 0.0728], ["Se", 0.1807, 0.995, 0.0045], ["Se", 0.1782, 0.9939, 0.1396], ["W", 0.6777, 0.6607, 0.0722], ["Se", 0.3478, 0.3287, 0.0057], ["Se", 0.3461, 0.3272, 0.1398], ["W", 0.8467, 0.9949, 0.073], ["Se", 0.5112, 0.6618, 0.0054], ["Se", 0.5128, 0.6603, 0.1408], ["W", 0.6795, 0.1616, 0.0737], ["Se", 0.3472, 0.8283, 0.0058], ["Se", 0.3454, 0.8277, 0.1405], ["W", 0.8471, 0.4955, 0.0721], ["Se", 0.5136, 0.1606, 0.0056], ["Se", 0.5123, 0.1612, 0.1408], ["W", 0.0133, 0.8276, 0.0714], ["Se", 0.6793, 0.4942, 0.0055], ["Se", 0.68, 0.495, 0.1397], ["W", 0.013, 0.3286, 0.0725], ["Se", 0.679, 0.9946, 0.0064], ["Se", 0.6811, 0.9944, 0.1409], ["O", 0.382, 0.7153, 0.6093], ["O", 0.1069, 0.2132, 0.3622], ["O", 0.6125, 0.5235, 0.5572], ["O", 0.4565, 0.4429, 0.6945], ["Hf", 0.057, 0.4686, 0.7802], ["O", 0.9373, 0.6845, 0.7027], ["O", 0.9842, 0.0233, 0.7348], ["O", 0.6522, 0.8158, 0.2798], ["Hf", 0.6765, 0.3828, 0.5678], ["Hf", 0.5635, 0.8684, 0.6372], ["Hf", 0.4736, 0.0938, 0.6745], ["O", 0.6288, 0.6941, 0.8739], ["Hf", 0.8272, 0.806, 0.858], ["Hf", 0.7755, 0.9115, 0.4824], ["O", 0.0911, 0.8491, 0.4597], ["O", 0.1798, 0.6308, 0.5293], ["O", 0.3024, 0.727, 0.4234], ["O", 0.2821, 0.3153, 0.5609], ["O", 0.1984, 0.0351, 0.6909], ["O", 0.1592, 0.2131, 0.8961], ["O", 0.9955, 0.9513, 0.3507], ["O", 0.1472, 0.0018, 0.8212], ["O", 0.0731, 0.3105, 0.8002], ["O", 0.9238, 0.4504, 0.7254], ["O", 0.8371, 0.0717, 0.3456], ["Si", 0.0798, 0.9107, 0.517], ["Si", 0.5782, 0.6371, 0.5329], ["O", 0.75, 0.7298, 0.3689], ["O", 0.3319, 0.9273, 0.5009], ["O", 0.4529, 0.5353, 0.7987], ["O", 0.1665, 0.0732, 0.5173], ["Hf", 0.591, 0.7595, 0.3525], ["Si", 0.5552, 0.6891, 0.8167], ["O", 0.4288, 0.5989, 0.5138], ["O", 0.2011, 0.759, 0.7235], ["O", 0.6127, 0.0517, 0.663], ["Hf", 0.313, 0.4036, 0.7493], ["O", 0.4128, 0.2992, 0.336], ["Hf", 0.8886, 0.4232, 0.391], ["O", 0.3462, 0.771, 0.3083], ["Hf", 0.6526, 0.5609, 0.4174], ["Hf", 0.2611, 0.6471, 0.6727], ["O", 0.4978, 0.5639, 0.3797], ["O", 0.9935, 0.5018, 0.3268], ["Hf", 0.3484, 0.1041, 0.7977], ["Hf", 0.1893, 0.623, 0.3536], ["Hf", 0.8644, 0.9222, 0.599], ["O", 0.3836, 0.01, 0.3416], ["Hf", 0.2717, 0.9029, 0.4205], ["O", 0.5285, 0.9959, 0.251], ["O", 0.1794, 0.269, 0.6887], ["O", 0.2701, 0.2363, 0.787], ["O", 0.9186, 0.7272, 0.2775], ["O", 0.6893, 0.2112, 0.5575], ["Hf", 0.237, 0.5331, 0.4754], ["O", 0.9381, 0.2952, 0.5993], ["O", 0.4363, 0.0128, 0.7487], ["O", 0.9691, 0.7804, 0.8946], ["Hf", 0.5304, 0.0737, 0.512], ["O", 0.6658, 0.4675, 0.8685], ["O", 0.888, 0.9875, 0.244], ["O", 0.8962, 0.9961, 0.8528], ["Hf", 0.4874, 0.2095, 0.3793], ["O", 0.6947, 0.7641, 0.7781], ["O", 0.1236, 0.8534, 0.5707], ["O", 0.6587, 0.7901, 0.564], ["O", 0.9528, 0.8559, 0.6491], ["O", 0.8331, 0.2025, 0.2492], ["O", 0.6529, 0.877, 0.4192], ["Hf", 0.7036, 0.0881, 0.4045], ["O", 0.4498, 0.7867, 0.7052], ["Si", 0.9719, 0.0716, 0.3724], ["O", 0.4772, 0.7737, 0.8184], ["O", 0.9235, 0.7799, 0.7927], ["O", 0.6958, 0.2588, 0.3673], ["O", 0.1295, 0.7757, 0.3653], ["O", 0.3218, 0.1131, 0.4288], ["O", 0.3257, 0.9321, 0.6372], ["O", 0.0846, 0.4972, 0.4221], ["Si", 0.4444, 0.9317, 0.306], ["O", 0.5215, 0.0652, 0.4302], ["Hf", 0.293, 0.8121, 0.5659], ["O", 0.2834, 0.3736, 0.4483], ["O", 0.1259, 0.6728, 0.6265], ["O", 0.8617, 0.4413, 0.528], ["Si", 0.8536, 0.5225, 0.6923], ["O", 0.5044, 0.9361, 0.5676], ["Hf", 0.0776, 0.1396, 0.8277], ["O", 0.294, 0.902, 0.8307], ["Hf", 0.1185, 0.8356, 0.6595], ["O", 0.918, 0.8632, 0.5288], ["O", 0.17, 0.4734, 0.6318], ["O", 0.6962, 0.0466, 0.4875], ["Hf", 0.0184, 0.4951, 0.5795], ["O", 0.4794, 0.2391, 0.7333], ["O", 0.4898, 0.2309, 0.53], ["O", 0.8578, 0.2618, 0.4405], ["Hf", 0.3651, 0.8254, 0.7757], ["O", 0.2617, 0.5027, 0.3358], ["O", 0.4649, 0.2023, 0.8556], ["Hf", 0.8496, 0.8194, 0.7238], ["O", 0.0915, 0.6208, 0.8257], ["Hf", 0.8594, 0.2286, 0.5226], ["O", 0.2342, 0.5364, 0.7427], ["O", 0.7345, 0.8645, 0.6647], ["O", 0.5833, 0.9586, 0.3405], ["O", 0.0849, 0.3783, 0.5238], ["O", 0.8344, 0.5679, 0.3995], ["O", 0.8685, 0.0602, 0.5474], ["Hf", 0.0847, 0.7972, 0.8352], ["O", 0.9237, 0.0378, 0.436], ["Hf", 0.1276, 0.2978, 0.6002], ["O", 0.5605, 0.298, 0.6401], ["Si", 0.1019, 0.1039, 0.6884], ["O", 0.7023, 0.4816, 0.7136], ["O", 0.6776, 0.6885, 0.4778], ["Hf", 0.2966, 0.3677, 0.367], ["O", 0.843, 0.4845, 0.6279], ["Hf", 0.7147, 0.0153, 0.2706], ["Hf", 0.9469, 0.7605, 0.3541], ["Si", 0.5485, 0.3737, 0.6956], ["O", 0.5454, 0.3653, 0.4357], ["Hf", 0.3287, 0.2431, 0.4952], ["O", 0.0307, 0.0954, 0.6288], ["H", 0.884, 0.9033, 0.2543], ["H", 0.9347, 0.6668, 0.2559], ["H", 0.981, 0.059, 0.2428], ["H", 0.9022, 0.2935, 0.2565], ["H", 0.6938, 0.4611, 0.9048], ["H", 0.249, 0.2527, 0.9105], ["H", 0.618, 0.5172, 0.8735], ["H", 0.5369, 0.297, 0.8572]]}, "definitions": "The barrier for holes is the channel's valence edge less the insulator's, and that for electrons is the insulator's conduction edge less the channel's. By our own rule, the glass's valence edge passes over one filled level for every 20 anions, which in oxides usually puts it 0.2 to 0.7 eV under the highest, and with nitrogen can put it further. Its conduction edge passes over up to as many empty levels that are spread over fewer than ten atoms.", "run_times": ["r²SCAN and HSE06 on the channel in our DFT code, 2 runs (3 to 12 atoms): 24 to 45 s each on 16 vCPUs (AMD EPYC, Intel Xeon).", "melt, quench and vibrations of the glass with PET-MAD, 6 runs (105 atoms): 2,193 to 2,435 s each on 4 vCPUs (AMD EPYC).", "r²SCAN relaxation of the glass in our DFT code, 6 runs (105 atoms): 224 to 977 s each on 16 vCPUs (AMD EPYC, Intel Xeon).", "levels of the glass in our DFT code, once with HSE06 and twice with dielectric-dependent PBE0, 6 runs (105 atoms): 405 to 776 s each on 16 vCPUs (AMD EPYC, Intel Xeon).", "melt and quench of the film with PET-MAD, 16 runs (132 atoms): 1,550 to 3,351 s each on 4 vCPUs (AMD EPYC).", "relaxation of the sheet on the film with PET-MAD and D3, 16 runs (168 atoms): 387 to 884 s each on 4 vCPUs (AMD EPYC).", "r²SCAN+rVV10 relaxation of the stack in our DFT code, 15 runs (168 atoms): 100 to 203 s each on 16 vCPUs (AMD EPYC, Intel Xeon).", "r²SCAN+rVV10 relaxation of the stack in our DFT code, with no result as it stopped with an error, 2 runs: 233 to 265 s each on 16 vCPUs (AMD EPYC, Intel Xeon)."]}